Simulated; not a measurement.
{"formula": "La2Bi2O7", "space_group": "P2_1", "property": "orbital make-up of the electronic states", "method": {"name": "r²SCAN, with Löwdin's projections of the states", "program": "our DFT code", "known_error": "In our tests on 61 crystals, our DFT code and VASP agreed within 0.05 eV on a centre and 1 point on a share nine times in ten, but another choice of orbitals often changes a share by 10 to 60% of itself, and typically moves a centre by 0.1 eV, or by 0.3 for an early metal's d and 0.7 for a metal's p."}, "notes": ["Our DFT code projects the states on free atoms' orbitals, made orthogonal by Löwdin's method, and our own script averages over energy, so counts and shares are approximate.", "A shell's centre is the mean energy of the middle 80% of its filled states, over all its element's atoms, and its marks are the means around their 10% and 90% points. Its count includes its share of the bonds, so a formally empty shell has one too.", "What a shell has below the lowest energy that is counted, as in the 2s bands of N, O and F, is left out, so its count can be short.", "Energies are from the valence-band top, and states are counted down to −12 eV, or −17 for Bi 6s. A shell may have gaps between its marks, so its centre is a mean and needn't be a level. Weight in a distant band can pull a mark far out, and the centre too.", "The shares of the highest filled and the lowest empty state are means over any states that are degenerate with them. Those within 0.3 eV can differ, since a flatter band nearby can outweigh that state.", "The rest of the states lies in shells that aren't named, such as most elements' outer s, or in no orbital, as between the atoms. Most metals' empty p shells aren't projected on, so their neighbours' counts and shares take in part of that weight.", "The d shell of La is wide enough to take in part of the neighbours' states, so its weight in the filled states can be too high.", "The f shell of La is empty in the free atom, so its count is mixed in from other states, and its weight in the filled states depends much on the projection.", "These states are calculated without spin–orbit coupling, which would split Bi 6p."], "caution": "The crystal's structure or ground state is in some doubt; see the notes after the results.", "structure": {"cell": {"a": 8.187, "b": 6.012, "c": 14.307, "beta": 101.31}, "sites": [["La", "2a", 0.1388, 0, 0.0655], ["La", "2a", 0.2666, 0.4457, 0.4363], ["La", "2a", 0.2747, 0.942, 0.6107], ["La", "2a", 0.3407, 0.4552, 0.8885], ["Bi", "2a", 0.0222, 0.4384, 0.6202], ["Bi", "2a", 0.0663, 0.9346, 0.8162], ["Bi", "2a", 0.4276, 0.4577, 0.1753], ["Bi", "2a", 0.4497, 0.9637, 0.344], ["O", "2a", -0.0118, 0.0496, 0.6799], ["O", "2a", 0.0672, 0.213, 0.9081], ["O", "2a", 0.0751, 0.6885, 0.5176], ["O", "2a", 0.1393, 0.7339, 0.9403], ["O", "2a", 0.1075, 0.6277, 0.7564], ["O", "2a", 0.1817, 0.3302, 0.1694], ["O", "2a", 0.2281, 0.0544, 0.4305], ["O", "2a", 0.3063, 0.3314, 0.6025], ["O", "2a", 0.3127, 0.0778, 0.8085], ["O", "2a", 0.3797, 0.7828, 0.13], ["O", "2a", 0.4154, 0.2758, 0.0492], ["O", "2a", 0.4278, 0.5491, 0.3165], ["O", "2a", 0.4546, 0.7053, 0.5422], ["O", "2a", 0.4444, 0.6759, 0.7569]], "relaxed_in": "r²SCAN", "starting_structure": "a calculated one from the Materials Project"}, "values": {"filled_shells": {"La 5d": {"electrons_per_atom": 1.1, "centre_eV": -3.22, "lower_mark_eV": -5.3, "upper_mark_eV": -1.9}, "La 4f": {"electrons_per_atom": 0.2, "centre_eV": -2.36, "lower_mark_eV": -4.3, "upper_mark_eV": -1.2}, "Bi 6s": {"electrons_per_atom": 1.4, "centre_eV": -8.96, "lower_mark_eV": -10.6, "upper_mark_eV": -2.0}, "Bi 6p": {"electrons_per_atom": 1.2, "centre_eV": -4.35, "lower_mark_eV": -5.5, "upper_mark_eV": -2.4}, "O 2p": {"electrons_per_atom": 4.9, "centre_eV": -2.73, "lower_mark_eV": -5.1, "upper_mark_eV": -1.4}}, "shares_within_0.3_eV_of_the_valence_band_top_percent": {"O 2p": 68, "Bi 6s": 19, "Bi 6p": 6, "La 5d": 2, "La 4f": 1, "the rest": 3}, "shares_within_0.3_eV_of_the_conduction_band_bottom_percent": {"O 2p": 54, "Bi 6s": 28, "La 5d": 6, "La 4f": 2, "Bi 6p": 2, "the rest": 8}, "shares_of_the_highest_filled_state_percent": {"O 2p": 68, "Bi 6s": 19, "Bi 6p": 6, "La 4f": 2, "La 5d": 1, "the rest": 4}, "shares_of_the_lowest_empty_state_percent": {"O 2p": 52, "Bi 6s": 24, "La 5d": 4, "Bi 6p": 2, "La 4f": 2, "the rest": 16}}, "ground_state": {"method": "r²SCAN", "program": "our DFT code", "energy_above_hull_meV_per_atom": 61, "magnetic_order": "none"}, "notes_on_the_results": {"notes": ["The remaining notes are on the crystal's structure and ground state.", "The crystal's relaxation moved far from the starting structure.", "The ground state's band edges weren't searched for again with spin–orbit coupling, so its gap with that may be too wide.", "At its size, the gap in r²SCAN is typically 20 to 40% too narrow, by our tests, and can be under half the real one."]}, "run_times": {"this_property": ["Our DFT code, r²SCAN single point with density of states (44 atoms, 60 k-points, 252-point k-mesh for the density of states): 5.5 min on 16 vCPUs (Intel Xeon)."]}}